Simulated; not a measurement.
{"formula": "K2CeBiSe4", "space_group": "P2/m", "property": "Bader charges", "method": {"name": "r²SCAN+rVV10, with Bader's analysis of the density", "program": "our DFT code", "known_error": "In our tests on over 100 crystals, our DFT code's and VASP's mean charges of an element differed by 0.01 e in the median, and by about 0.3 e at most, in perchlorates, where our DFT code's match a calculation with all the electrons."}, "notes": ["Sites are numbered by element in the order of the structure's list, and are given only where an element's atoms differ by 0.05 e or more.", "A Bader charge is not an oxidation state: in a salt it's usually smaller, and in an alloy it also counts how the atoms share the space.", "Our own script averages the atoms' charges, and gives any maximum of the density on a bond between two like atoms of a non-metal or metalloid to those atoms.", "The values leave out spin–orbit coupling.", "The remaining notes are on the crystal's structure and ground state.", "r²SCAN leaves the 4f electron of trivalent Ce at the Fermi level, which can make an insulator a metal. A partly filled 4f shell has several states in r²SCAN, and a calculation can end in one that is up to 0.1 eV per atom above the lowest.", "The ground state leaves out spin–orbit coupling, which may narrow or close its gap.", "Beside the open 4f shell of trivalent Ce, Eu or Yb, the gap in r²SCAN+rVV10 usually opens at the 4f levels, and was 4 to 8 times too narrow in our tests on five oxides.", "r²SCAN+rVV10 can choose the wrong magnetic order, or give one to a crystal that really has none."], "caution": "The crystal's structure or ground state is in some doubt; see the notes after the results.", "structure": {"cell": {"a": 7.475, "b": 4.317, "c": 7.971, "beta": 108.2}, "sites": [["K", "1a", 0, 0, 0], ["K", "1e", 0.5, 0.5, 0], ["Ce", "1f", 0, 0.5, 0.5], ["Bi", "1g", 0.5, 0, 0.5], ["Se", "2m", 0.2403, 0, 0.7149], ["Se", "2n", 0.2635, 0.5, 0.2849]], "relaxed_in": "r²SCAN+rVV10", "starting_structure": "a calculated one from the Alexandria database"}, "values": {"mean_charges_e": {"K": 0.8, "Ce": 1.81, "Bi": 1.2, "Se": -1.15}, "charges_of_unlike_sites_e": {"Se1": -1.2, "Se2": -1.1}, "mean_basin_volumes_Å3": {"K": 21.6, "Ce": 21.4, "Bi": 24.1, "Se": 38.9}}, "ground_state": {"method": "r²SCAN+rVV10", "program": "our DFT code", "energy_above_hull_meV_per_atom": 1, "magnetic_order": "antiferromagnetic", "kind_of_order_is_decided_in_this_method": false}, "notes_on_the_results": {"notes": ["The remaining notes are on the crystal's structure and ground state.", "The magnetic order is undecided, since the states that were compared may fill their orbitals differently."]}, "run_times": {"this_property": ["Our DFT code, r²SCAN+rVV10 single point with Bader charges (16 atoms, 84 k-points, spin-polarised): 47 s on 16 vCPUs (AMD EPYC)."]}}